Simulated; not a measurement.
{"formula": "BeGeP2", "space_group": "I-42d", "property": "piezoelectric response", "method": {"name": "r²SCAN, from the Berry phases and stresses of strained cells, the Born charges and the vibrations at Γ, at 0 K", "program": "dft", "known_error": "In our tests of r²SCAN on three crystals like wurtzite, d₃₃ was 2 to 20% from the measured one, and a soft crystal's coefficients, or those whose electrons' and atoms' parts largely cancel, can be much further off."}, "notes": ["The coefficients are the independent ones of one domain, in Voigt's notation, with x along a and y in the plane of a and b. e is for a held strain, and d for a free crystal.", "The remaining notes are on the crystal's structure and ground state.", "The gap in r²SCAN is typically 20 to 30% too narrow, by our tests."], "caution": "Some of these results are doubtful; see the notes after them.", "structure": {"cell": {"a": 5.185, "c": 10.398}, "sites": [["Be", "4a", 0, 0, 0], ["Ge", "4b", 0, 0, 0.5], ["P", "8d", 0.2245, 0.25, 0.125]], "relaxed_in": "r²SCAN", "starting_structure": "a calculated one from the Materials Project"}, "values": {"largest_longitudinal_e_C_per_m2": 0.16, "largest_longitudinal_d_pC_per_N": 0.9, "largest_shear_d_pC_per_N": 1.7, "size_of_hydrostatic_d_pC_per_N": 0.0, "largest_longitudinal_g_mV_m_per_N": 9.7, "largest_thickness_coupling_k2_percent": 0.1, "largest_shear_thickness_coupling_k2_percent": 0.3, "largest_clamped_film_e31f_C_per_m2": 0.14, "largest_harvesting_figure_GPa": 0.2, "e_C_per_m2": {"e14": -0.14, "e36": -0.13}, "d_pC_per_N": {"d14": -1.7, "d36": -1.5}, "elastic_constants_GPa": {"C11": 162, "C12": 55.7, "C13": 55.2, "C33": 166, "C44": 85.2, "C66": 85.4}}, "ground_state": {"method": "r²SCAN", "program": "dft", "energy_above_hull_meV_per_atom": 0, "magnetic_order": "none"}, "notes_on_the_results": {"notes": ["The longitudinal e is largest in size along (x, y, z) = (0.58, 0.58, 0.58), at −0.16 C/m². Of that, −0.60 comes from the electrons with the atoms held, and +0.44 from the atoms' shifts.", "A plate's most nearly longitudinal thickness vibration has a coupling k² of up to 0.1%, with the plate's normal along (x, y, z) = (0.58, 0.58, 0.57). Along it, the static permittivity with the cell held is 10.7, and the stiffness against stretching is 205 GPa. A shear thickness vibration's k² is up to 0.3%, with the normal along the lattice's [110].", "In a film that its substrate holds in the plane, the transverse coefficient e₃₁,f, which is the charge on its faces for a stretch in the plane, is up to 0.14 C/m² in size, with the film's normal along a. The harvesting figure e₃₁,f²/ε is up to 0.2 GPa, with the normal along a, where the film's relative permittivity is 10.6.", "In size, the largest longitudinal d is 0.9 pC/N, along (x, y, z) = (0.58, 0.58, 0.58). The largest voltage coefficient g of a plate with electrodes on its faces, which is d over the free crystal's permittivity, both along its normal, is 9.7 mV m/N, along (x, y, z) = (0.58, 0.58, 0.57). The largest shear coefficient of any cut is 1.7 pC/N in size, with the field along a, and the shear in the plane normal to the field. The crystal isn't polar, so an equal pressure on all sides gives no polarisation.", "The electrons' and the atoms' parts largely cancel, so e and the figures that follow from it are rough."]}, "run_times": {"this_property": ["r²SCAN DFPT Γ-point phonons, permittivity and Born charges with their ground state (8 atoms, 147 k-points, 256-point k-mesh for the field's response in a reduced basis): 1.8 min on 16 vCPUs (AMD EPYC).", "r²SCAN single point with Berry-phase polarisation, 5 runs (8 atoms, 7×7×7 k-mesh): 13 to 41 s each on 4 vCPUs, summing to 2.5 min.", "Together these used 39 vCPU-minutes."]}}